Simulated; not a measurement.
{"formula": "K2MnCl5", "space_group": "I4mm", "property": "magnetic ordering temperature, exchange couplings and magnons", "method": {"name": "r²SCAN+U+rVV10 (U = 1.7 eV on Mn) fit to collinear orders' energies, with a classical Monte Carlo", "program": "The DFT code and UppASD 6.0.2", "known_error": "On oxides and fluorides with a U it was mostly too low, and came within a quarter of the measured ordering temperature for 7 of 9 in our first test but only 1 of 11 in a second, where it gave 0.1 to 2 times the measured one, and it was far too high for a ferromagnetic iodide."}, "notes": ["The couplings are from the energies of collinear orders, with the relaxed crystal held. 12 runs were made, in cells of up to 32 atoms. The k-meshes have 24 to 48 points.", "The Curie–Weiss temperature is much rougher than an ordering temperature, and can have the wrong sign where couplings compete.", "A coupling's neighbours are the number of such pairs that an atom of its first site has, on average.", "With the same couplings, quantum spins S would have mean-field and Curie–Weiss temperatures (S + 1)/S times as large as these classical ones.", "With a U the couplings and magnons may still be too strong. Classical spins order too low, which can hide that in the temperature.", "The remaining notes are on the crystal's structure and ground state.", "In our tests on five chlorides and bromides, the gap in r²SCAN with a U was up to 1.5 eV too narrow.", "r²SCAN+U+rVV10 can choose the wrong magnetic order, or give one to a crystal that really has none."], "values": {"curie_temperature_K": 67, "mean_field_temperature_K": 86, "curie_weiss_temperature_K": 86, "model_keeps_the_order": true, "magnon_bandwidth_meV": 22, "spin_wave_stiffness_meV_Å2": 82, "exchange_stiffness_pJ_per_m": 0.59, "mean_spins_with_what_they_induce_μB": {"Mn": 4.0}, "chief_couplings": [{"pair": "Mn–Mn", "distance_Å": 6.7, "neighbours": 8, "J_meV": 2.75}, {"pair": "Mn–Mn", "distance_Å": 7.08, "neighbours": 4, "J_meV": 0.07}]}, "structure": {"cell": {"a": 7.075, "c": 8.922}, "sites": [["K", "4b", 0, 0.5, 0], ["Mn", "2a", 0, 0, 0.2202], ["Cl", "2a", 0, 0, 0.9597], ["Cl", "8c", 0.2273, 0.2273, 0.2575]], "relaxed_in": "r²SCAN+U+rVV10 (U = 1.7 eV on Mn)", "starting_structure": "a calculated one from the Alexandria database"}, "ground_state": {"method": "r²SCAN+U+rVV10", "program": "dft", "energy_above_hull_meV_per_atom": 47, "magnetic_order": "ferromagnetic"}, "notes_on_the_results": {"notes": ["They are fitted to E = −Σ J e·e over pairs of unit vectors, so a positive J favours parallel spins. There are 3 couplings, out to 8.9 Å, which take in those of longer bonds. Of the couplings, 1 is too small to tell from none, and taken as none. The fit misses the energies by 0.11 meV per spin, where those energies span 22 meV per spin.", "All of one atom's couplings add up to: Mn +22.3 meV.", "In the model this order is stable against every small turn, so no spiral, canting or other order lies lower.", "The magnons are from linear spin-wave theory without anisotropy. Their stiffness is the geometric mean of three principal values that run from 71 to 110 meV Å²."]}, "run_times": {"this_property": ["r²SCAN+U+rVV10 single point, 10 runs (spin-polarised): from 8 s (16 atoms, 48 k-points) to 41 s (32 atoms, 24 k-points) on 16 vCPUs, summing to 3.9 min.", "r²SCAN+U+rVV10 single point, 2 runs (16 atoms, 48 k-points, spin-polarised): 45 to 62 s each on 4 vCPUs (Intel Xeon).", "UppASD, classical Heisenberg Monte Carlo temperature scan with the model's ground state and spin waves (1 spin and 6 couplings per cell, supercells of some thousands of spins): 20 s on 16 vCPUs (AMD EPYC).", "Together these used 75 vCPU-minutes."]}}